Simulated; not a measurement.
{"formula": "Ba4HfAs4", "space_group": "P4_2/nmc", "property": "spin–orbit splittings at the band edges", "method": {"name": "r²SCAN with spin–orbit coupling", "program": "dft", "known_error": "In our tests on 11 semiconductors with no atom heavier than tellurium, r²SCAN's split-off energies were typically 5% under the measured ones (in Carrier and Wei, arXiv:cond-mat/0403409), while its gaps are usually too narrow, and its spin splittings have had only one test against measurement (Sakano et al., arXiv:1205.3005)."}, "notes": ["The bands, and so the gap, were made self-consistent with spin–orbit coupling, with no atom moved.", "The crystal has an inversion, which with time reversal keeps every level twofold, so no band's spins are split.", "Coordinates of k are in the reciprocal axes of the conventional cell."], "caution": "The crystal's structure or ground state is in some doubt; see the notes after the results.", "values": {"r²SCAN_gap_without_the_coupling_eV": 1.07, "r²SCAN_gap_with_the_coupling_eV": 0.99, "valence_top_at": "Γ", "conduction_bottom_at": "near k = (0, 0, 0.1)", "valence_spin_splitting_meV": 0, "valence_spin_splitting_coefficient_α_eV_Å": 0, "conduction_spin_splitting_meV": 0, "conduction_spin_splitting_coefficient_α_eV_Å": 0}, "structure": {"origin_choice": 2, "cell": {"a": 9.409, "c": 7.109}, "sites": [["Ba", "8g", 0.25, 0.0255, 0.584], ["Hf", "2a", 0.75, 0.25, 0.75], ["As", "8g", 0.25, 0.5238, 0.0458]], "relaxed_in": "r²SCAN+rVV10", "starting_structure": "a calculated one from the Alexandria database"}, "ground_state": {"method": "r²SCAN+rVV10", "program": "dft", "energy_above_hull_meV_per_atom": 21, "magnetic_order": "none"}, "notes_on_the_results": {"notes": ["Without the coupling, neither edge is a threefold level that lies clear of the other bands, so no split-off energy is given.", "The remaining notes are on the crystal's structure and ground state.", "The crystal lies 21 meV per atom above another structure of this formula, one built by analogy with a form of Ba₄TiAs₄, in space group P-43n.", "At its size, the gap in r²SCAN+rVV10 is typically 20 to 40% too narrow, by our tests, and can be under half the real one."]}, "run_times": {"this_property": ["r²SCAN single point, 2 runs (18 atoms): 18 s (16 k-points) and 33 s (72 k-points) on 4 vCPUs (AMD EPYC).", "r²SCAN single point with band energies (18 atoms, 16 k-points, bands at 27 k-points): 13 s on 16 vCPUs (AMD EPYC).", "r²SCAN single point with band energies, 2 runs (18 atoms, 16 k-points): 22 s (bands at 3 k-points) and 23 s (bands at 5 k-points) on 4 vCPUs (AMD EPYC).", "r²SCAN+SOC single point with band energies (18 atoms, 16 k-points, with a search for the band edges over many further k-points): 32 s on 16 vCPUs (AMD EPYC).", "Together these used 18 vCPU-minutes."]}}